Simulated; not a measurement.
{"formula": "Ti5Ir4Cu", "space_group": "P4/mmm", "property": "Bader charges", "method": {"name": "r²SCAN, with Bader's analysis of the density", "program": "our DFT code", "known_error": "In our tests on over 100 crystals, our DFT code's and VASP's mean charges of an element differed by 0.01 e in the median, and by about 0.3 e at most, in perchlorates, where our DFT code's match a calculation with all the electrons."}, "notes": ["Sites are numbered by element in the order of the structure's list, and are given only where an element's atoms differ by 0.05 e or more.", "A Bader charge is not an oxidation state: in a salt it's usually smaller, and in an alloy it also counts how the atoms share the space.", "Our own script averages the atoms' charges, and gives any maximum of the density on a bond between two like atoms of a non-metal or metalloid to those atoms.", "Electrons between the atoms, as in an electride, count as an atom's unless the density has a maximum there.", "The values leave out spin–orbit coupling."], "caution": "The crystal's structure or ground state is in some doubt; see the notes after the results.", "values": {"mean_charges_e": {"Ti": 1.5, "Ir": -1.61, "Cu": -1.07}, "charges_of_unlike_sites_e": {"Ti1": 1.56, "Ti2": 1.55, "Ti3": 1.42, "Ir1": -1.56, "Ir2": -1.66}, "mean_basin_volumes_Å3": {"Ti": 9.3, "Ir": 21.2, "Cu": 16.7}}, "structure": {"cell": {"a": 3.136, "c": 15.041}, "sites": [["Ti", "1a", 0, 0, 0], ["Ti", "2g", 0, 0, 0.2006], ["Ti", "2g", 0, 0, 0.4023], ["Ir", "2h", 0.5, 0.5, 0.0991], ["Ir", "2h", 0.5, 0.5, 0.2996], ["Cu", "1d", 0.5, 0.5, 0.5]], "relaxed_in": "r²SCAN", "starting_structure": "a calculated one from the Alexandria database"}, "ground_state": {"method": "r²SCAN", "program": "our DFT code", "energy_above_hull_meV_per_atom": 88, "magnetic_order": "none"}, "notes_on_the_results": {"notes": ["The remaining notes are on the crystal's structure and ground state.", "Started from a learned potential's guess instead, DFT relaxes the crystal into another form, with space group P4/mmm and 14.77 Å³ per atom, which is 45 meV per atom lower, and which the energy above the hull doesn't count."]}, "run_times": {"this_property": ["Our DFT code, r²SCAN single point with Bader charges (10 atoms, 576 k-points): 39 s on 4 vCPUs (Intel Xeon)."]}}